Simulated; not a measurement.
{"formula": "Ca3MnO4", "space_group": "Cmmm", "property": "altermagnetism and spin splitting", "method": {"name": "r²SCAN+U (U = 1.7 eV on Mn)", "program": "dft", "known_error": "Its classing of a given order agreed with a second analysis for all 137 antiferromagnets in our tests, so it is as sure as the calculated order and structure."}, "notes": ["The remaining notes are on the crystal's structure and ground state.", "In our tests on oxides of divalent Mn or Ni, the gap in r²SCAN with a U was mostly too narrow, by up to 1.8 eV.", "r²SCAN+U can choose the wrong magnetic order, or give one to a crystal that really has none."], "structure": {"cell": {"a": 6.644, "b": 9.408, "c": 3.335}, "sites": [["Ca", "2a", 0, 0, 0], ["Ca", "4f", 0.25, 0.25, 0.5], ["Mn", "2b", 0.5, 0, 0], ["O", "4h", 0.2573, 0, 0.5], ["O", "4i", 0, 0.2533, 0]], "relaxed_in": "r²SCAN+U (U = 1.7 eV on Mn)", "starting_structure": "a calculated one from the Alexandria database"}, "values": {"is_altermagnet": false, "largest_spin_moment_within_a_sphere_μB": 4.36}, "ground_state": {"method": "r²SCAN+U", "program": "dft", "energy_above_hull_meV_per_atom": 23, "magnetic_order": "antiferromagnetic"}, "notes_on_the_results": {"notes": ["In the calculated order, spins are opposed in all of the Mn–Mn pairs at 3.33 Å. The real crystal's pattern can be another.", "It isn't an altermagnet, since a translation takes one spin's atoms to the other's, which makes the two spins' bands the same at every k-point. None of the orders that were searched is one."]}}